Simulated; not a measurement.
{"formula": "CaSe", "space_group": "Fm-3m", "property": "point defect", "of": {"defect": "Na on Ca's site"}, "method": {"name": "HSE06 supercell at one k-point, with the atoms held where r²SCAN+rVV10 left them after a search in PBEsol, and corrected for its size", "program": "VASP 6.6.1, with our DFT code for the band gap and the permittivities, and pydefect 0.10.1 for the correction", "known_error": "Only two deep acceptors' levels were checked, which were 0.06 and 0.13 eV deeper than measured; it binds localised holes less deeply than our study in r²SCAN, by up to 2 eV in the widest gaps."}, "notes": ["Charges from +1 to −1 were calculated, in a supercell of 54 atoms whose images lie 12.5 Å apart. There, at one mean-value k-point, away from Γ, VASP relaxed nine defect structures with PBEsol, and then, with r²SCAN+rVV10, the best at each charge that the defect held. A relaxation stops, often at its first step in the second functional, once it is predicted to gain under 4 meV more in the first or 8 meV in the second, and that gain is counted. One that runs out of steps may have up to 50 meV left. The size correction (after Kumagai and Oba) uses a static permittivity of 10.8.", "Only the nearest neighbours are listed, so longer bonds may be left out.", "The remaining notes are on the crystal's structure and ground state.", "The gap in r²SCAN+rVV10 is typically 20 to 30% too narrow, by our tests."], "caution": "Some of these results are doubtful; see the notes after them.", "structure": {"cell": {"a": 5.908}, "sites": [["Ca", "4a", 0, 0, 0], ["Se", "4b", 0.5, 0.5, 0.5]], "relaxed_in": "r²SCAN+rVV10", "starting_structure": "a measured one from the Crystallography Open Database"}, "values": {"host_band_gap_eV": 2.97, "stable_charges": [0, -1], "further_charges_may_be_stable": true, "transition_levels": [{"charges": "0/-1", "above_valence_band_eV": 0.08, "below_conduction_band_eV": 2.89, "kind": "shallow acceptor"}]}, "ground_state": {"method": "r²SCAN+rVV10", "program": "our DFT code", "energy_above_hull_meV_per_atom": 0, "magnetic_order": "none"}, "notes_on_the_results": {"notes": ["VASP then ran HSE06 on two of the defect's structures and on the perfect cell, with the atoms held. Those are the states that were stable in r²SCAN or might become so, and the hybrid hasn't tested any other charge. The valence-band top is the perfect cell's highest level, moved by r²SCAN's step from its k-point to the true top, and the gap of 3.0 eV is HSE06's by our DFT code.", "As the Fermi level rises through the gap, the defect's charge goes from 0 to −1. (0/−1) is shallow: no deeper state of its hole was found, and a hydrogen-like model with a calculated band mass of 0.65 free-electron masses binds it by roughly 0.076 eV. No positive state was found to be stable in the gap (but no starting structure put a second hole into the first one's distortion).", "Counting from the valence-band top, the study from r²SCAN+rVV10's energies, in the same gap, has (0/−1) at 0.26 eV. That study's energy at a charge of 0 isn't plain r²SCAN's, whose self-interaction tends to spread a carrier. The trapped hole's energy is taken from its orbital, as calculated in the same structure without that carrier.", "At a charge of −1, it has 6 Se at 3.01 Å, where Ca had 6 Se at 2.95 Å.", "A shallow level's depth isn't the hybrid's own, since the model takes its mass and permittivity from the study in r²SCAN. HSE06 often makes so wide a gap too narrow, by a few tenths of an eV or, in the widest, by over 2 eV, so levels may lie further from one edge or both than is given, and one just inside the true gap may be missed."]}, "run_times": {"this_property": ["Our DFT code, r²SCAN single point, 2 runs (2 atoms): 4 s (6×6×6 k-mesh) and 4 s (9×9×9 k-mesh) on 4 vCPUs (AMD EPYC).", "Our DFT code, r²SCAN single point with band energies, 2 runs (2 atoms, 6×6×6 k-mesh): 4 s (bands at 46 k-points) and 4 s (bands at 6 k-points) on 4 vCPUs (AMD EPYC).", "Our DFT code, HSE06 single point (2 atoms, 6×6×6 k-mesh): 4 s on 16 vCPUs (AMD EPYC).", "Our DFT code, r²SCAN single point with band energies (2 atoms, 7×7×7 k-mesh, bands at 4 k-points): 4 s on 4 vCPUs (AMD EPYC).", "Our DFT code, r²SCAN DFPT Γ-point phonons, permittivity and Born charges with their ground state (2 atoms, 6×6×6 k-mesh, further k-points of its own for the field's response): 11 s on 4 vCPUs (AMD EPYC).", "pydefect, finite-size charge corrections, 15 runs: 2 to 4 s each on 4 vCPUs, summing to 37 s.", "Its runs, timed or not, include those on the perfect crystal, and the semilocal search for the defect's structures."]}}